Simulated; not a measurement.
{"formula": "YCuS2", "space_group": "P2_1/c", "property": "orbital make-up of the electronic states", "method": {"name": "r²SCAN, with Löwdin's projections of the states", "program": "our DFT code", "known_error": "In our tests on 61 crystals, our DFT code and VASP agreed within 0.05 eV on a centre and 1 point on a share nine times in ten, but another choice of orbitals often changes a share by 10 to 60% of itself, and typically moves a centre by 0.1 eV, or by 0.3 for an early metal's d and 0.7 for a metal's p."}, "notes": ["Our DFT code projects the states on free atoms' orbitals, made orthogonal by Löwdin's method, and our own script averages over energy, so counts and shares are approximate.", "A shell's centre is the mean energy of the middle 80% of its filled states, over all its element's atoms, and its marks are the means around their 10% and 90% points. Its count includes its share of the bonds, so a formally empty shell has one too.", "Energies are from the valence-band top, and states are counted down to −12 eV, or −17 for Y 4d and S 3p. A shell may have gaps between its marks, so its centre is a mean and needn't be a level. Weight in a distant band can pull a mark far out, and the centre too.", "The shares of the highest filled and the lowest empty state are means over any states that are degenerate with them. Those within 0.3 eV can differ, since a flatter band nearby can outweigh that state.", "The rest of the states lies in shells that aren't named, such as most elements' outer s, or in no orbital, as between the atoms. Most metals' empty p shells aren't projected on, so their neighbours' counts and shares take in part of that weight.", "The d shell of Y is wide enough to take in part of the neighbours' states, so its weight in the filled states can be too high.", "The remaining notes are on the crystal's structure and ground state.", "r²SCAN puts Cu's and Ag's filled d levels too high, so such a compound's gap is typically 0.6 to 1.1 eV too narrow, and can close."], "values": {"filled_shells": {"Y 4d": {"electrons_per_atom": 1.8, "centre_eV": null, "lower_mark_eV": null, "upper_mark_eV": -1.1}, "Cu 3d": {"electrons_per_atom": 9.7, "centre_eV": -2.12, "lower_mark_eV": -4.0, "upper_mark_eV": -0.8}, "S 3p": {"electrons_per_atom": 4.8, "centre_eV": -3.38, "lower_mark_eV": -5.3, "upper_mark_eV": -0.9}}, "shares_within_0.3_eV_of_the_valence_band_top_percent": {"S 3p": 49, "Cu 3d": 43, "Y 4d": 4, "the rest": 4}, "shares_within_0.3_eV_of_the_conduction_band_bottom_percent": {"Y 4d": 59, "S 3p": 9, "Cu 3d": 5, "the rest": 27}, "shares_of_the_highest_filled_state_percent": {"S 3p": 61, "Cu 3d": 35, "Y 4d": 2, "the rest": 2}, "shares_of_the_lowest_empty_state_percent": {"Y 4d": 58, "S 3p": 6, "Cu 3d": 5, "the rest": 31}}, "structure": {"cell": {"a": 6.38, "b": 6.99, "c": 6.725, "beta": 97.47}, "sites": [["Y", "4e", 0.1936, 0.0494, 0.3027], ["Cu", "4e", 0.4154, 0.6563, 0.4451], ["S", "4e", 0.0748, 0.7268, 0.4965], ["S", "4e", 0.4117, 0.1155, 0.7198]], "relaxed_in": "r²SCAN", "starting_structure": "a calculated one from the Alexandria database"}, "ground_state": {"method": "r²SCAN", "program": "our DFT code", "energy_above_hull_meV_per_atom": 0, "magnetic_order": "none"}, "notes_on_the_results": {"notes": ["Part of Y 4d lies far down, among the s bands, which pull its lower mark down to −12.3 eV, and can pull its centre too, which comes out at −4.17 eV, so neither is given as a value."]}, "run_times": {"this_property": ["Our DFT code, r²SCAN single point with density of states (16 atoms, 4×4×4 k-mesh, 648-point k-mesh for the density of states): 36 s on 16 vCPUs (AMD EPYC)."]}}